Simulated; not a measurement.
{"material": "amorphous SiO₂/largely crystalline HfO₂ with an oxide layer of 75% Tl and 25% Sc", "family": "dipole layers between amorphous silica and largely crystalline hafnia", "design": {"dopant": "Sc", "codopant": "Tl", "share": 75}, "added_cations_1e14_per_cm2": {"Sc": 1.81, "Tl": 5.44}, "method": "Learned potentials made this structure. NEP89 quenched the two films, and PET-MAD relaxed them, and then, with every mass set to 25 u, melted the middle of the stack at 5000 K, held it at 3200 K for 4.5 ps, cooled it to 1400 K in 9 ps and then to 100 K, and relaxed it. r²SCAN at 500 eV (PAW, Γ point, dipole correction) then relaxed it for up to 12 steps, towards 0.12 eV/Å. Atoms tagged 0 stayed where the potentials put them, and those tagged 2 moved as one body. The undoped stacks' and crystalline oxides' values were calculated beforehand in the DFT code, with the same PAW files. A threshold shift is the vacuum step of a blank, which is the same stack with a layer of HfO₂, less this stack's.", "check_against_measurements": "This method missed its check: for six elements, differences between mean shifts were 0.32 V off, where 0.25 was allowed and predicting no change gives 0.44. That supports a large change's direction, and not its size. The other quantities are unchecked. Measured with Sc alone, in other stacks: −0.05 V for a whole film of its oxide, with fixed charge taken out (Adachi et al., ECS Transactions 11(4), 157, 2007). No measured shift was compared for Tl.", "limits": "There is no silicon channel, gate metal or fixed charge, and the layer was put at the interface by hand. The potentials have no explicit long-range electrostatics. PET-MAD's energies favour large dipoles more than r²SCAN's do, so it probably exaggerates differences between layers. The slab's free faces can set its gap. The melt's height is fixed by an assumed volume for each oxide, which the added thickness mostly repeats.", "note": "This is one small glass. Its step scatters from glass to glass by 0.6 to 1.2 V, depending on the layer, so only the mean of many is a prediction. A state's shares are as the DFT code divides it among the atoms, and another division would give other shares.", "zero_of_the_shifts": "The blank only adds HfO₂ to HfO₂, which should shift nothing, yet its vacuum step lies 0.26 ± 0.05 V from that of the stack with no layer, for an unknown cause. So the zero of these shifts is unsure by about that much, and those from the blank were mostly more negative than the measured ones.", "threshold_shift_of_all_cells_V": {"mean": -1.043, "standard_error": 0.072, "cells": 125, "mean_from_the_stack_with_no_layer": -0.776}, "r2SCAN": {"vacuum_step_hafnia_less_silica_eV": 1.593, "slab_gap_eV": 1.758, "highest_filled_state_shares": {"Si": 0.0, "O": 0.64, "Hf": 0.05, "Sc": 0.0, "Tl": 0.31}, "lowest_empty_state_shares": {"Si": 0.04, "O": 0.39, "Hf": 0.0, "Sc": 0.0, "Tl": 0.57}, "threshold_shift_V": -3.526, "largest_force_left_eV_per_angstrom": 0.085, "dopants": {"Sc": {"effective_coordination_number": 4.34, "oxygen_bond_angstrom": 2.035, "share_of_its_oxygens_on_Si": 0.33, "share_of_its_oxygens_on_Hf": 0.67}, "Tl": {"effective_coordination_number": 3.5, "oxygen_bond_angstrom": 2.59, "share_of_its_oxygens_on_Si": 0.48, "share_of_its_oxygens_on_Hf": 0.52}}, "Si_O_Si_bridges": 46, "oxygens_on_one_Si": 4, "O_O_bonds": 0}, "structure_from_the_learned_potentials": {"cell_angstrom": [10.5, 10.5, 29.0], "elements": "Si O O O O Si Si O O O Si O Si O O Si Si O Si Si O O O O O O O Si O O Si O O O O O O O Si O Si Si O O Si O Si O O O O Si O O O O Si O O O Si O O Si O O Si O O Si Si Si O Hf Hf O O O O O O O O Hf O Hf O O O O O Hf O Hf O Hf O O O O O Hf Hf O O Hf Hf O O O O O Hf Hf O O O O Hf Hf O O O O Hf Hf O O O O Hf Hf O O Hf Hf O Hf Hf O O O Hf O O Sc O Sc Tl Tl Tl O O Tl O Tl Tl O", "tags": "00000101101101110010101010110010110000110110010101101101111000011010010022122212111111222121212112212111221211122211112212211211122222211221221111111111111111", "positions_angstrom": [[2.89, 8.423, 5.792], [7.888, 6.806, 6.14], [8.286, 2.009, 7.118], [9.665, 8.575, 5.644], [4.387, 8.602, 5.216], [9.21, 2.158, 12.478], [6.776, 9.222, 8.673], [4.166, 3.36, 9.749], [0.74, 4.959, 13.107], [8.072, 8.752, 7.809], [10.384, 8.659, 11.146], [0.071, 5.153, 10.475], [1.938, 3.24, 6.859], [7.355, 10.436, 9.586], [0.481, 6.015, 17.855], [9.509, 6.134, 9.789], [1.843, 8.073, 8.333], [3.144, 2.26, 6.379], [8.035, 7.13, 12.085], [1.388, 6.0, 6.334], [6.207, 2.031, 10.54], [4.971, 0.527, 5.626], [1.227, 8.335, 12.048], [1.742, 9.541, 5.434], [8.667, 5.887, 19.39], [8.966, 5.626, 8.328], [8.154, 6.317, 10.68], [8.189, 4.657, 13.863], [0.643, 9.047, 7.792], [0.4, 2.81, 6.554], [0.396, 1.144, 10.123], [2.182, 4.626, 6.096], [2.438, 8.266, 9.785], [9.061, 8.406, 12.047], [7.006, 9.18, 5.381], [5.868, 2.868, 6.071], [1.496, 6.551, 7.865], [10.315, 5.756, 6.036], [2.547, 7.726, 11.308], [5.977, 8.257, 9.776], [8.16, 8.385, 6.215], [6.92, 0.66, 11.003], [8.071, 1.021, 12.048], [10.125, 0.452, 6.164], [8.85, 5.644, 6.705], [2.022, 1.428, 10.009], [0.329, 9.528, 6.254], [2.436, 6.138, 11.35], [4.987, 1.571, 8.13], [10.189, 2.163, 11.154], [4.024, 8.217, 11.762], [9.874, 1.693, 7.136], [0.065, 10.146, 10.614], [5.81, 10.15, 11.638], [2.157, 7.042, 5.356], [6.511, 7.657, 12.265], [5.549, 8.586, 11.36], [2.07, 3.676, 11.174], [10.238, 7.622, 9.872], [5.635, 9.435, 7.546], [4.702, 1.822, 6.538], [6.578, 3.609, 8.432], [3.113, 8.473, 7.409], [1.251, 4.99, 11.63], [9.95, 1.828, 13.853], [1.97, 3.516, 8.444], [2.569, 2.965, 9.852], [10.328, 1.296, 8.62], [8.047, 4.34, 6.24], [5.515, 2.632, 9.24], [7.188, 3.207, 6.962], [5.518, 9.542, 5.933], [3.472, 2.075, 21.956], [10.471, 0.605, 23.349], [1.772, 7.396, 18.546], [6.967, 2.075, 21.96], [5.216, 4.562, 23.726], [5.222, 7.003, 23.777], [5.205, 8.638, 20.135], [5.223, 9.812, 23.722], [1.73, 0.677, 19.802], [6.711, 4.509, 14.48], [1.616, 2.422, 16.225], [3.465, 10.072, 19.621], [0.304, 8.734, 18.062], [3.437, 4.829, 19.674], [10.468, 4.603, 21.769], [10.466, 7.326, 21.964], [10.477, 9.854, 21.765], [6.484, 10.152, 14.857], [1.724, 9.809, 23.72], [5.143, 7.348, 18.483], [3.469, 4.603, 21.77], [5.129, 2.171, 18.482], [10.469, 2.077, 21.963], [6.998, 4.874, 19.656], [5.238, 0.66, 19.815], [3.47, 7.324, 21.966], [8.717, 4.562, 23.724], [1.695, 3.448, 20.012], [6.974, 7.322, 21.958], [1.662, 2.154, 18.355], [10.469, 4.909, 19.518], [3.499, 8.658, 18.136], [1.724, 1.751, 23.772], [3.472, 0.605, 23.347], [6.886, 1.102, 16.004], [8.716, 7.007, 23.784], [8.71, 8.724, 20.103], [10.367, 3.439, 18.061], [8.763, 3.443, 20.135], [3.476, 9.849, 21.765], [6.97, 5.856, 23.353], [8.718, 3.192, 22.251], [5.539, 2.517, 16.314], [6.652, 8.592, 18.022], [7.018, 3.333, 18.3], [1.765, 8.69, 20.159], [6.968, 0.607, 23.352], [8.719, 8.442, 22.248], [5.16, 3.429, 20.101], [1.717, 4.559, 23.725], [8.724, 9.815, 23.717], [3.467, 0.957, 17.974], [8.786, 2.132, 18.538], [1.719, 8.44, 22.248], [1.737, 5.998, 20.042], [6.932, 0.755, 17.928], [8.484, 2.258, 16.324], [5.217, 1.755, 23.779], [5.219, 3.194, 22.251], [5.222, 8.44, 22.25], [1.713, 7.001, 23.778], [6.97, 9.852, 21.768], [10.465, 5.855, 23.354], [7.006, 9.838, 19.611], [3.482, 3.456, 18.152], [1.72, 3.193, 22.249], [3.467, 5.854, 23.356], [6.368, 5.736, 17.618], [8.718, 1.755, 23.778], [6.971, 4.6, 21.77], [10.445, 9.973, 19.589], [3.439, 6.153, 18.049], [8.408, 6.2, 13.322], [6.993, 4.272, 16.434], [10.434, 0.954, 18.074], [10.279, 2.83, 15.564], [3.32, 4.485, 15.915], [3.018, 0.529, 15.546], [8.882, 7.373, 17.298], [8.466, 3.608, 12.638], [9.172, 4.545, 15.172], [0.472, 6.589, 14.779], [5.247, 5.973, 19.957], [5.789, 8.086, 15.328], [4.756, 6.081, 8.51], [8.647, 0.665, 19.85]]}, "structure_after_r2SCAN": {"cell_angstrom": [10.5, 10.5, 29.0], "elements": "Si O O O O Si Si O O O Si O Si O O Si Si O Si Si O O O O O O O Si O O Si O O O O O O O Si O Si Si O O Si O Si O O O O Si O O O O Si O O O Si O O Si O O Si O O Si Si Si O Hf Hf O O O O O O O O Hf O Hf O O O O O Hf O Hf O Hf O O O O O Hf Hf O O Hf Hf O O O O O Hf Hf O O O O Hf Hf O O O O Hf Hf O O O O Hf Hf O O Hf Hf O Hf Hf O O O Hf O O Sc O Sc Tl Tl Tl O O Tl O Tl Tl O", "tags": "00000101101101110010101010110010110000110110010101101101111000011010010022122212111111222121212112212111221211122211112212211211122222211221221111111111111111", "positions_angstrom": [[2.89, 8.423, 5.792], [7.888, 6.806, 6.14], [8.286, 2.009, 7.118], [9.665, 8.575, 5.644], [4.387, 8.602, 5.216], [9.205, 2.014, 12.455], [6.776, 9.222, 8.673], [4.152, 3.349, 9.73], [0.715, 5.333, 12.839], [8.072, 8.752, 7.809], [10.456, 8.57, 11.199], [0.188, 5.028, 10.225], [1.938, 3.24, 6.859], [7.313, 10.483, 9.521], [-0.135, 5.25, 17.757], [9.566, 6.073, 9.781], [1.843, 8.073, 8.333], [3.144, 2.26, 6.379], [8.137, 6.974, 12.184], [1.388, 6.0, 6.334], [6.16, 2.02, 10.555], [4.971, 0.527, 5.626], [1.348, 8.28, 12.031], [1.742, 9.541, 5.434], [8.063, 5.102, 19.268], [8.966, 5.626, 8.328], [8.284, 6.18, 10.764], [8.276, 4.416, 13.91], [0.643, 9.047, 7.792], [0.4, 2.81, 6.554], [0.403, 1.064, 10.119], [2.182, 4.626, 6.096], [2.475, 8.35, 9.755], [9.183, 8.244, 12.141], [7.006, 9.18, 5.381], [5.868, 2.868, 6.071], [1.496, 6.551, 7.865], [10.315, 5.756, 6.036], [2.628, 7.698, 11.234], [6.064, 8.222, 9.777], [8.16, 8.385, 6.215], [6.882, 0.634, 10.966], [8.064, 0.913, 11.969], [10.125, 0.452, 6.164], [8.85, 5.644, 6.705], [2.025, 1.388, 9.979], [0.329, 9.528, 6.254], [2.529, 6.11, 11.019], [4.987, 1.571, 8.13], [10.208, 2.072, 11.146], [4.124, 8.079, 11.703], [9.874, 1.693, 7.136], [0.089, 10.054, 10.603], [5.806, 10.097, 11.595], [2.157, 7.042, 5.356], [6.626, 7.574, 12.24], [5.652, 8.511, 11.38], [2.097, 3.641, 11.194], [10.306, 7.555, 9.899], [5.635, 9.435, 7.546], [4.702, 1.822, 6.538], [6.578, 3.609, 8.432], [3.113, 8.473, 7.409], [1.302, 5.03, 11.448], [9.878, 1.52, 13.79], [1.97, 3.516, 8.444], [2.555, 2.929, 9.853], [10.328, 1.296, 8.62], [8.047, 4.34, 6.24], [5.514, 2.63, 9.241], [7.188, 3.207, 6.962], [5.518, 9.542, 5.933], [2.886, 1.272, 21.815], [9.886, -0.198, 23.208], [1.183, 6.616, 18.424], [6.382, 1.271, 21.82], [4.631, 3.759, 23.585], [4.637, 6.2, 23.636], [4.613, 7.861, 19.992], [4.638, 9.008, 23.581], [1.148, -0.115, 19.687], [6.828, 4.181, 14.555], [1.15, 1.626, 16.182], [2.891, 9.278, 19.506], [-0.254, 7.989, 17.9], [2.852, 4.062, 19.557], [9.883, 3.8, 21.628], [9.88, 6.523, 21.823], [9.891, 9.051, 21.624], [6.086, 9.479, 14.661], [1.138, 9.006, 23.579], [4.531, 6.582, 18.361], [2.883, 3.8, 21.63], [4.563, 1.386, 18.354], [9.884, 1.274, 21.822], [6.392, 4.103, 19.544], [4.691, -0.123, 19.66], [2.884, 6.521, 21.825], [8.132, 3.759, 23.584], [1.102, 2.672, 19.88], [6.388, 6.519, 21.817], [1.107, 1.364, 18.288], [9.872, 4.132, 19.407], [2.9, 7.9, 17.982], [1.138, 0.947, 23.632], [2.887, -0.199, 23.206], [6.363, 0.441, 15.82], [8.13, 6.204, 23.643], [8.127, 7.943, 19.927], [9.798, 2.68, 17.89], [8.192, 2.649, 19.975], [2.89, 9.046, 21.625], [6.384, 5.053, 23.212], [8.132, 2.389, 22.11], [4.956, 1.83, 16.09], [6.02, 7.846, 17.848], [6.43, 2.595, 18.135], [1.18, 7.904, 20.016], [6.383, -0.196, 23.211], [8.134, 7.639, 22.108], [4.598, 2.636, 19.957], [1.132, 3.756, 23.584], [8.138, 9.012, 23.576], [2.897, 0.17, 17.876], [8.191, 1.377, 18.383], [1.133, 7.637, 22.108], [1.144, 5.214, 19.921], [6.384, 0.027, 17.728], [7.908, 1.689, 16.08], [4.632, 0.952, 23.638], [4.633, 2.391, 22.11], [4.637, 7.637, 22.109], [1.128, 6.198, 23.638], [6.384, 9.049, 21.627], [9.879, 5.052, 23.213], [6.432, 9.058, 19.458], [2.926, 2.676, 18.04], [1.135, 2.389, 22.108], [2.881, 5.051, 23.215], [5.71, 4.996, 17.511], [8.132, 0.952, 23.637], [6.385, 3.797, 21.629], [9.85, 9.194, 19.448], [2.841, 5.378, 17.93], [8.356, 6.008, 13.425], [6.2, 3.543, 16.315], [9.855, 0.202, 17.94], [9.85, 2.282, 15.673], [2.716, 3.499, 15.77], [2.088, -0.637, 15.672], [8.315, 6.578, 17.148], [8.488, 3.47, 12.578], [9.458, 4.156, 14.982], [0.529, 6.173, 15.034], [4.645, 5.201, 19.849], [5.468, 7.36, 15.213], [4.552, 6.005, 8.905], [8.044, -0.103, 19.679]]}, "run_times": ["melt and quench of 2 cells with the learned potential PET-MAD, 64 runs (158 atoms): 2,250 to 5,019 s each on 4 vCPUs (AMD EPYC, Intel Xeon).", "r²SCAN relaxation, 125 runs (158 atoms): 89 to 966 s each on 16 vCPUs (AMD EPYC, Intel Xeon).", "HSE06 single point, 4 runs (158 atoms): 521 to 695 s each on 16 vCPUs (AMD EPYC, Intel Xeon)."]}